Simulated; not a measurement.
{"series": "The cleavage of B2 RuSi", "what_changes": "the plane", "about": "These values are gathered from the members' own records, and the series may have further members that aren't given here. A pair of members is compared in the methods that have both. The methods disagree on it if two put it in opposite orders, each by more than any stated margin, and it's otherwise too close to tell if one is within that margin. Signs are counted likewise. A percentage is null where the mean size is within the margin. Agreement between methods doesn't show that they're right.", "quantities": [{"quantity": "the lowest relaxed work of separation, in J/m²", "methods_and_checks": ["The work of separation is the energy to part the crystal at a cut, per unit area, and so is the sum of the two new faces' energies. The rigid one moves the two sides apart with no atom relaxed, and the traction is its slope with the opening. r²SCAN relaxed a member in VASP 6.6.1 (a patched build), and any other functional is a single point on its structures, strained to its own lattice but for HSE06 and r²SCAN+rVV10. The main method missed its check against published measurements, most of them taken from abstracts or at second hand: Griffith's toughness was off by 64% (1.3 MPa√m) at the median of 12 measured planes of metallic crystals, and too low in 9, as plastic flow adds to the real one, and the order was right in 60% of the pairs whose measurements differ by over 30%. The plane of lowest toughness was one that is seen to cleave most readily in 36 of 47 crystals."], "members": [{"member": "(1 0 0)", "note": "From either of two starts, a single point for PBEsol's value kept under half the moments of the state that it repeats, so it may be another magnetic state's. From either of two starts, a single point for RPBE's value kept under half the moments of the state that it repeats, so it may be another magnetic state's. r²SCAN gave the host's atoms at the faces moments of up to 0.13 μB, though the crystal isn't a magnet. It tends to overstate metals' magnetism.", "r2SCAN": 3.72, "PBEsol": 4.38, "RPBE": 3.24, "r2SCAN+rVV10": 4.42}, {"member": "(1 1 0)", "r2SCAN": 3.34, "PBEsol": 3.81, "RPBE": 2.87, "r2SCAN+rVV10": 4.01}, {"member": "(1 1 1)", "r2SCAN": 4.18, "PBEsol": 4.72, "RPBE": 3.61, "r2SCAN+rVV10": 4.87}], "agreement": {"margin": 0.03, "all methods": {"on_each_member's_sign": {"agree": 3, "disagree": 0}, "on_each_pair's_order": {"agree": 3, "disagree": 0}}, "PBEsol against r2SCAN": {"on_each_member's_sign": {"agree": 3, "disagree": 0}, "on_each_pair's_order": {"agree": 3, "disagree": 0}, "mean_difference": 0.557, "mean_absolute_difference_as_percent_of_the_mean_size": 14.9, "mean_absolute_difference_in_changes_between_members_as_percent_of_their_mean_size": 22.6}, "RPBE against r2SCAN": {"on_each_member's_sign": {"agree": 3, "disagree": 0}, "on_each_pair's_order": {"agree": 3, "disagree": 0}, "mean_difference": -0.507, "mean_absolute_difference_as_percent_of_the_mean_size": 13.5, "mean_absolute_difference_in_changes_between_members_as_percent_of_their_mean_size": 11.9}, "r2SCAN+rVV10 against r2SCAN": {"on_each_member's_sign": {"agree": 3, "disagree": 0}, "on_each_pair's_order": {"agree": 3, "disagree": 0}, "mean_difference": 0.687, "mean_absolute_difference_as_percent_of_the_mean_size": 18.3, "mean_absolute_difference_in_changes_between_members_as_percent_of_their_mean_size": 3.6}}}, {"quantity": "the rigid work of separation, in J/m²", "methods_and_checks": ["The work of separation is the energy to part the crystal at a cut, per unit area, and so is the sum of the two new faces' energies. The rigid one moves the two sides apart with no atom relaxed, and the traction is its slope with the opening. r²SCAN relaxed a member in VASP 6.6.1 (a patched build), and any other functional is a single point on its structures, strained to its own lattice but for HSE06 and r²SCAN+rVV10. The main method missed its check against published measurements, most of them taken from abstracts or at second hand: Griffith's toughness was off by 64% (1.3 MPa√m) at the median of 12 measured planes of metallic crystals, and too low in 9, as plastic flow adds to the real one, and the order was right in 60% of the pairs whose measurements differ by over 30%. The plane of lowest toughness was one that is seen to cleave most readily in 36 of 47 crystals."], "members": [{"member": "(1 0 0)", "note": "From either of two starts, a single point for PBEsol's value kept under half the moments of the state that it repeats, so it may be another magnetic state's. From either of two starts, a single point for RPBE's value kept under half the moments of the state that it repeats, so it may be another magnetic state's. r²SCAN gave the host's atoms at the faces moments of up to 0.13 μB, though the crystal isn't a magnet. It tends to overstate metals' magnetism.", "r2SCAN": 6.67, "PBEsol": 7.02, "RPBE": 5.76, "r2SCAN+rVV10": 7.35}, {"member": "(1 1 0)", "r2SCAN": 3.68, "PBEsol": 4.13, "RPBE": 3.14, "r2SCAN+rVV10": 4.36}, {"member": "(1 1 1)", "r2SCAN": 4.75, "PBEsol": 5.28, "RPBE": 4.13, "r2SCAN+rVV10": 5.45}], "agreement": {"margin": 0.03, "all methods": {"on_each_member's_sign": {"agree": 3, "disagree": 0}, "on_each_pair's_order": {"agree": 3, "disagree": 0}}, "PBEsol against r2SCAN": {"on_each_member's_sign": {"agree": 3, "disagree": 0}, "on_each_pair's_order": {"agree": 3, "disagree": 0}, "mean_difference": 0.443, "mean_absolute_difference_as_percent_of_the_mean_size": 8.8, "mean_absolute_difference_in_changes_between_members_as_percent_of_their_mean_size": 6.0}, "RPBE against r2SCAN": {"on_each_member's_sign": {"agree": 3, "disagree": 0}, "on_each_pair's_order": {"agree": 3, "disagree": 0}, "mean_difference": -0.69, "mean_absolute_difference_as_percent_of_the_mean_size": 13.7, "mean_absolute_difference_in_changes_between_members_as_percent_of_their_mean_size": 12.4}, "r2SCAN+rVV10 against r2SCAN": {"on_each_member's_sign": {"agree": 3, "disagree": 0}, "on_each_pair's_order": {"agree": 3, "disagree": 0}, "mean_difference": 0.687, "mean_absolute_difference_as_percent_of_the_mean_size": 13.6, "mean_absolute_difference_in_changes_between_members_as_percent_of_their_mean_size": 0.7}}}, {"quantity": "the peak of the rigid traction, in GPa", "methods_and_checks": ["The work of separation is the energy to part the crystal at a cut, per unit area, and so is the sum of the two new faces' energies. The rigid one moves the two sides apart with no atom relaxed, and the traction is its slope with the opening. r²SCAN relaxed a member in VASP 6.6.1 (a patched build), and any other functional is a single point on its structures, strained to its own lattice but for HSE06 and r²SCAN+rVV10. The main method missed its check against published measurements, most of them taken from abstracts or at second hand: Griffith's toughness was off by 64% (1.3 MPa√m) at the median of 12 measured planes of metallic crystals, and too low in 9, as plastic flow adds to the real one, and the order was right in 60% of the pairs whose measurements differ by over 30%. The plane of lowest toughness was one that is seen to cleave most readily in 36 of 47 crystals."], "members": [{"member": "(1 0 0)", "note": "From either of two starts, a single point for PBEsol's value kept under half the moments of the state that it repeats, so it may be another magnetic state's. From either of two starts, a single point for RPBE's value kept under half the moments of the state that it repeats, so it may be another magnetic state's. r²SCAN gave the host's atoms at the faces moments of up to 0.13 μB, though the crystal isn't a magnet. It tends to overstate metals' magnetism.", "r2SCAN": 42.6, "PBEsol": 43.1, "RPBE": 37.5, "r2SCAN+rVV10": 44.1}, {"member": "(1 1 0)", "r2SCAN": 31.0, "PBEsol": 32.3, "RPBE": 27.4, "r2SCAN+rVV10": 32.6}, {"member": "(1 1 1)", "r2SCAN": 31.8, "PBEsol": 33.4, "RPBE": 28.3, "r2SCAN+rVV10": 33.4}], "agreement": {"margin": 0.3, "all methods": {"on_each_member's_sign": {"agree": 3, "disagree": 0}, "on_each_pair's_order": {"agree": 3, "disagree": 0}}, "PBEsol against r2SCAN": {"on_each_member's_sign": {"agree": 3, "disagree": 0}, "on_each_pair's_order": {"agree": 3, "disagree": 0}, "mean_difference": 1.13, "mean_absolute_difference_as_percent_of_the_mean_size": 3.2, "mean_absolute_difference_in_changes_between_members_as_percent_of_their_mean_size": 9.5}, "RPBE against r2SCAN": {"on_each_member's_sign": {"agree": 3, "disagree": 0}, "on_each_pair's_order": {"agree": 3, "disagree": 0}, "mean_difference": -4.07, "mean_absolute_difference_as_percent_of_the_mean_size": 11.6, "mean_absolute_difference_in_changes_between_members_as_percent_of_their_mean_size": 13.8}, "r2SCAN+rVV10 against r2SCAN": {"on_each_member's_sign": {"agree": 3, "disagree": 0}, "on_each_pair's_order": {"agree": 3, "disagree": 0}, "mean_difference": 1.57, "mean_absolute_difference_as_percent_of_the_mean_size": 4.5, "mean_absolute_difference_in_changes_between_members_as_percent_of_their_mean_size": 0.9}}}, {"quantity": "Griffith's toughness at its least, in MPa√m", "methods_and_checks": ["The work of separation is the energy to part the crystal at a cut, per unit area, and so is the sum of the two new faces' energies. The rigid one moves the two sides apart with no atom relaxed, and the traction is its slope with the opening. r²SCAN relaxed a member in VASP 6.6.1 (a patched build), and any other functional is a single point on its structures, strained to its own lattice but for HSE06 and r²SCAN+rVV10. The main method missed its check against published measurements, most of them taken from abstracts or at second hand: Griffith's toughness was off by 64% (1.3 MPa√m) at the median of 12 measured planes of metallic crystals, and too low in 9, as plastic flow adds to the real one, and the order was right in 60% of the pairs whose measurements differ by over 30%. The plane of lowest toughness was one that is seen to cleave most readily in 36 of 47 crystals."], "members": [{"member": "(1 0 0)", "note": "From either of two starts, a single point for PBEsol's value kept under half the moments of the state that it repeats, so it may be another magnetic state's. From either of two starts, a single point for RPBE's value kept under half the moments of the state that it repeats, so it may be another magnetic state's. r²SCAN gave the host's atoms at the faces moments of up to 0.13 μB, though the crystal isn't a magnet. It tends to overstate metals' magnetism.", "r2SCAN": 1.13}, {"member": "(1 1 0)", "r2SCAN": 1.01}, {"member": "(1 1 1)", "r2SCAN": 1.14}]}]}